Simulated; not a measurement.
{"title": "In dissolved in TiAl₃", "series": ["Guests in TiAl₃, on the Al site", "Guests in TiAl₃, on the Ti site", "In in intermetallic compounds, on a host atom's site"], "method": "Plane-wave PAW DFT in our DFT code, in a neutral periodic cell of the ideal crystal, of fixed size, at 0 K, with no zero-point energy or spin–orbit coupling. The learned potential PET-MAD-S 1.6 proposed starting structures, and gives none of the values. r²SCAN relaxed them with quicker settings: a 2×2×2 k-mesh, a smearing of 0.2 eV, coarser grids, larger cores for a host's late metals, and plane waves that fade out around 390 eV. r²SCAN's energies are single points at those structures, on a 6×6×5 mesh (interpolated from a coarser one) with that cutoff at 390 eV and a search for lower electronic and magnetic states, and are extrapolated from a smearing of 0.1 eV to none. PBEsol, RPBE and optB86b-vdW gave single points on the coarse mesh, with spin only where r²SCAN has moments and with those structures stretched to each one's own lattice, and take r²SCAN's correction for the mesh.", "definitions": "A solution energy is that of putting one guest atom in the crystal, and is positive where that costs energy. The guest comes from body-centred tetragonal In. A removed host atom goes to a reservoir at either of two limits. Each is where the host meets that pure element (hexagonal close-packed Ti; face-centred cubic Al) or, if that comes first, where the other element's vacancies cost nothing. Each method has its own limits, which are named as in r²SCAN. These are outer bounds, which ignore antisites, the host's other compounds and any that the guest would form. A relaxation volume is by how much the defect would swell the crystal at a fixed shape (which the bulk modulus also assumes), from the cell's pressure. The strain energy is roughly what that swelling would take off the solution energy, and hasn't been taken off. A route's highest saddle includes the making of any vacancy, and so is its activation energy in equilibrium, along its easiest direction. Routes and sites that aren't listed aren't compared, and may be lower.", "known_errors": "These solution energies haven't been checked against measurements. In compounds, activation energies were on average 51% off the measured ones, and 9 of 10 were too high. That misses our mark for the values. In tests, a final mesh 1.6 times as dense moved 9 solution energies by 0.03 eV on average (0.9% of their size, and 0.06 eV at most). Cells of twice the size moved 15 solution energies by 0.05 eV on average (1.4% of their size, and 0.19 eV at most). VASP in our DFT code's place moved 9 solution energies by 0.01 eV on average (0.3% of their size, and 0.03 eV at most).", "doubts": ["Some of these results are doubtful; see the notes after them."], "host": {"name": "TiAl₃", "structure": "TiAl₃ type", "space_group": "I4/mmm (139)", "r²SCAN lattice constants, Å": [3.825, 3.825, 8.56], "r²SCAN bulk modulus, GPa": 115, "supercell": "108 sites, at least 11.48 Å from their images", "formation energy, eV per atom": {"r²SCAN": -0.44, "PBEsol": -0.4, "RPBE": -0.39, "optB86b-vdW": -0.4}, "r²SCAN mean Bader charges, e": {"Ti": 0.9, "Al": -0.3}, "r²SCAN chemical potentials, in eV from the pure elements'": {"Ti-rich": {"Ti": 0.0, "Al": -0.58}, "Al-rich": {"Ti": -1.74, "Al": 0.0}}}, "sites": {"on the Ti site": {"solution energy, eV": {"against pure Ti": {"r²SCAN": 3.21, "PBEsol": 2.94, "RPBE": 3.01, "optB86b-vdW": 3.0}, "Ti-rich": {"r²SCAN": 3.21, "PBEsol": 2.94, "RPBE": 3.01, "optB86b-vdW": 3.0}, "Al-rich": {"r²SCAN": 1.46, "PBEsol": 1.32, "RPBE": 1.46, "optB86b-vdW": 1.39}}, "agreement": "r²SCAN, PBEsol, RPBE and optB86b-vdW put its value against pure Ti from 2.94 to 3.21 eV, a spread of 8% of r²SCAN's value.", "in r²SCAN": {"guest's nearest atoms' distances, Å": {"Al": [2.8, 2.81, 2.81, 2.81, 2.96, 2.96, 2.96, 2.96, 2.96, 2.96, 2.96, 2.96]}, "guest's Bader charge, e": -0.64, "guest's Bader volume, Å³": 22.6, "guest's moment, μB": 0.0, "relaxation volume, Å³": 9.9, "those distances in the perfect crystal, Å": {"Al": [2.71, 2.71, 2.71, 2.71, 2.87, 2.87, 2.87, 2.87, 2.87, 2.87, 2.87, 2.87]}, "guest's distance from the site, Å": 0.01, "largest move of a host atom, Å": 0.11, "strain energy of the fixed cell, eV": 0.02, "atoms around the guest (x y z from it, Å)": "Al -1.99 -1.98 0.00; Al 1.99 -1.98 0.00; Al 1.98 1.99 0.00; Al -1.98 1.99 0.00; Al 0.00 -2.00 2.18; Al 0.00 -2.00 -2.18; Al 2.00 0.01 2.18; Al -2.00 0.01 2.18; Al -2.00 0.01 -2.18; Al 2.00 0.01 -2.18; Al 0.00 2.01 2.18; Al 0.00 2.01 -2.18"}}, "on the Al site": {"solution energy, eV": {"against pure Al": {"r²SCAN": 0.74, "PBEsol": 0.65, "RPBE": 0.86, "optB86b-vdW": 0.76}, "Ti-rich": {"r²SCAN": 0.16, "PBEsol": 0.11, "RPBE": 0.34, "optB86b-vdW": 0.22}, "Al-rich": {"r²SCAN": 0.74, "PBEsol": 0.65, "RPBE": 0.86, "optB86b-vdW": 0.76}}, "agreement": "r²SCAN, PBEsol, RPBE and optB86b-vdW put its value against pure Al from 0.65 to 0.86 eV, a spread of 28% of r²SCAN's value.", "in r²SCAN": {"guest's nearest atoms' distances, Å": {"Al": [2.77, 2.77, 2.77, 2.77, 2.92, 2.93, 2.93, 2.93], "Ti": [2.9, 2.9, 2.9, 2.91]}, "guest's Bader charge, e": -1.17, "guest's Bader volume, Å³": 23.6, "guest's moment, μB": 0.0, "relaxation volume, Å³": 6.7, "those distances in the perfect crystal, Å": {"Al": [2.71, 2.71, 2.71, 2.71, 2.87, 2.87, 2.87, 2.87], "Ti": [2.87, 2.87, 2.87, 2.87]}, "guest's distance from the site, Å": 0.0, "largest move of a host atom, Å": 0.06, "strain energy of the fixed cell, eV": 0.01, "atoms around the guest (x y z from it, Å)": "Al -1.96 1.96 0.00; Al -1.96 -1.96 0.00; Al 1.96 1.96 0.00; Al 1.96 -1.96 0.00; Ti 0.00 1.94 -2.16; Ti 0.00 -1.94 -2.16; Ti -1.94 0.00 2.16; Ti 1.94 0.00 2.17; Al 1.93 0.00 -2.19; Al 0.00 -1.93 2.19; Al 0.00 1.93 2.20; Al -1.93 0.00 -2.20", "each Wyckoff site's energy over the lowest, with the quicker settings, eV": [["2b", 0.14], ["4d", 0.0]]}}}, "compared": {"Ti-rich": {"lowest of these sites": {"r²SCAN": "Al site", "PBEsol": "Al site", "RPBE": "Al site", "optB86b-vdW": "Al site"}, "each route's highest saddle over the guest on its lowest site, eV": {"by Al vacancies": {"r²SCAN": 2.75, "PBEsol": 2.62, "RPBE": 2.4, "optB86b-vdW": 2.47}}}, "Al-rich": {"lowest of these sites": {"r²SCAN": "Al site", "PBEsol": "Al site", "RPBE": "Al site", "optB86b-vdW": "Al site"}, "each route's highest saddle over the guest on its lowest site, eV": {"by Al vacancies": {"r²SCAN": 3.33, "PBEsol": 3.16, "RPBE": 2.92, "optB86b-vdW": 3.01}}}}, "notes_on_the_results": {"doubts": ["The route by Al vacancies has doubts, which its own record lists."]}, "run_times": ["r²SCAN relaxation of the perfect supercell, in our DFT code (108 atoms): 36 s on 16 vCPUs (AMD EPYC).", "r²SCAN single points at the full cutoff, on the fine mesh with a search for lower electronic states, and on the coarse mesh, in our DFT code, 3 runs (108 atoms): 503 to 1,062 s each on 16 vCPUs (AMD EPYC, AMD EPYC 9755).", "single points in PBEsol, RPBE, optB86b-vdW, in our DFT code, 3 runs (108 atoms): 60 to 82 s each on 8 vCPUs (AMD EPYC, Intel Xeon).", "relaxations of a reference crystal or molecule in each functional, in our DFT code, 8 runs (1 to 4 atoms): 5 to 43 s each on 8 vCPUs (AMD EPYC, Intel Xeon).", "a search for single sites' forms with the learned potential PET-MAD-S 1.6, which only proposes structures, 2 runs (108 atoms): 65 to 81 s each on 4 vCPUs (Intel Xeon).", "r²SCAN relaxations of one site, in our DFT code, 2 runs (108 atoms): 60 to 150 s each on 8 vCPUs (AMD EPYC, Intel Xeon)."]}